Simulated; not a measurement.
{"material": "amorphous Al₀.₆Ca₀.₄O₀.₇₉N₀.₃₄ on Si", "family": "amorphous insulators on silicon, germanium and other cubic channels", "design": {"channel": "Si", "host": "Al", "guest": "Ca", "share": 0.4, "nitrogen": 0.3}, "what": "one periodic stack of amorphous Al₀.₆Ca₀.₄O₀.₇₉N₀.₃₄ and Si(001), with two interfaces", "formula": "Al39Ca26N27O60Si88", "method": "A stack is periodic, with two abrupt interfaces on Si(001), and has no native oxide, interlayer, hydrogen or fixed charge. The insulator has just enough extra anions to take the electrons of the faces' cut bonds. The insulator was melted and quenched between the faces by the learned potential PET-MAD, with every mass set to 25 u, under restraints that keep the channel whole, its back bonds free of anions, the anions apart and the film unpolarised. Then r²SCAN relaxed it for up to about eight steps at one k-point, with the channel's inner planes held, and lined up the two sides by the potentials at their atoms. The insulator's edges are medians over 6 cells of the glass alone, which PET-MAD quenched and r²SCAN relaxed. They are from PBE0 with 1/ε∞ of exact exchange, in one snapshot of PET-MAD's zero-point and 300 K vibrations. The channel's edges are HSE06's at r²SCAN's lattice, with the valence edge raised as spin–orbit coupling raises r²SCAN's. The code is our DFT code, but for the channel's lattice and spin–orbit shift and the glass's ε∞, which are VASP's.", "check_against_measurements": {"summary": "This method failed its check, against internal photoemission from one group on 12 channels and photoemission from seven groups on silicon. Between channels, a change in the insulator's conduction edge over the channel's valence edge was 0.68 eV off (root mean square), where 0.5 was allowed and predicting no change gives 0.70. A change of insulator was 0.69 eV off for electrons, against 0.64, and 0.87 for holes, against 0.92. Without silica, both were about twice as far off as predicting no change. Against internal photoemission, the conduction edges of insulators other than silica lay 0.5 eV too low on silicon, on average, and 0.5 eV too high on germanium. Barriers for holes were 0.7 eV too high on average, and Al₂O₃'s and HfO₂'s on silicon 0.9 to 2.3 eV too high. Nine of the alloy channels weren't compared, SiGe among them. The channel's gap, which the barrier for electrons subtracts, is unchecked, as are the density, the permittivity and the bonds.", "properties": {}}, "caveats": ["The potential feels no long-range field, and it sets where the ions near the interface end up, and so the interface's dipole. Melting eight pairs again in r²SCAN moved their mean barriers by up to 0.7 eV, and the standard errors leave that out.", "A stack has a gap if r²SCAN gives it over 0.3 eV at its one k-point. The others are averaged in, and the mean is unsound if they are the majority.", "By our own rule, a cell is partly crystallised if its cations' strongest Bragg peak is over half a perfect crystal's. Glassy ones have 0.15 to 0.4 of it, and some lie between.", "The hybrid's gaps of these glasses can miss those of real films by about 2 eV either way. Silica's is 9.9 eV against a measured 8.9 (Afanas'ev and Stesmans, 2000)."], "why_null": "On silicon, melts by this potential put the conduction edges of Al₂O₃, AlN and ZrO₂ 0.9 to 1.7 eV below those from internal photoemission, so such melts' barriers are left null where the cations are mostly Al or mostly Zr.", "against_photoemission": "This very pair wasn't compared. In the check's Al₂O₃ on Si, the insulator's conduction edge over the channel's valence edge is 1.37 eV below the median of 4 series of measurements (whose values span 0.6 eV), and the barrier for holes is 1.87 eV above the median of 6 series of measurements (whose values span 1.0 eV). Nitrogen moves the valence edge, and this design may miss by another amount.", "this_stack": {"electron_barrier_ev": null, "hole_barrier_ev": null, "r2scan_gap_at_one_k_point_ev": 0.042}, "mean_of_all_stacks": {"electron_barrier_ev": null, "hole_barrier_ev": null, "percent_with_a_gap": 60.0}, "partly_crystallised": false, "strongest_bragg_peak_of_the_cations": 0.205, "mean_atom_of_the_channel_faces": {"bonds_to_insulator_anions": 1.875, "bonds_to_insulator_cations": 0.188, "bonds_along_the_face": 0.125, "share_with_under_four_bonds": 0.0}, "largest_force_left_ev_angstrom": 0.072, "quench_ps": 13.8, "structure_from_learned_potential": {"lattice_angstrom": [[10.88, 0.0, 0.0], [0.0, 10.88, 0.0], [0.0, 0.0, 33.426]], "sites_fractional": [["Si", 0.9449, 0.964, 0.4166], ["Si", 0.2663, 0.2638, 0.4003], ["Si", 0.9966, 0.4625, 0.4079], ["Si", 0.2696, 0.7685, 0.4148], ["Si", 0.5012, 0.9655, 0.4139], ["Si", 0.7735, 0.2787, 0.4013], ["Si", 0.4908, 0.4642, 0.4072], ["Si", 0.7434, 0.7486, 0.4135], ["Si", 0.1243, 0.3679, 0.3609], ["Si", 0.3833, 0.1097, 0.3691], ["Si", 0.1162, 0.8705, 0.3724], ["Si", 0.3759, 0.6215, 0.3725], ["Si", 0.6299, 0.3787, 0.3615], ["Si", 0.8731, 0.1154, 0.3688], ["Si", 0.6255, 0.8619, 0.3666], ["Si", 0.8779, 0.6203, 0.3733], ["Si", 0.9946, 0.2399, 0.3249], ["Si", 0.2453, 0.9942, 0.3281], ["Si", 0.998, 0.7463, 0.3289], ["Si", 0.2516, 0.505, 0.3264], ["Si", 0.4995, 0.2445, 0.3261], ["Si", 0.7454, 0.9973, 0.3266], ["Si", 0.4939, 0.7441, 0.3269], ["Si", 0.7565, 0.5077, 0.3256], ["Si", 0.125, 0.125, 0.2848], ["Si", 0.375, 0.375, 0.2848], ["Si", 0.125, 0.625, 0.2848], ["Si", 0.375, 0.875, 0.2848], ["Si", 0.625, 0.125, 0.2848], ["Si", 0.875, 0.375, 0.2848], ["Si", 0.625, 0.625, 0.2848], ["Si", 0.875, 0.875, 0.2848], ["Si", 0.0, 0.0, 0.2441], ["Si", 0.25, 0.25, 0.2441], ["Si", 0.0, 0.5, 0.2441], ["Si", 0.25, 0.75, 0.2441], ["Si", 0.5, 0.0, 0.2441], ["Si", 0.75, 0.25, 0.2441], ["Si", 0.5, 0.5, 0.2441], ["Si", 0.75, 0.75, 0.2441], ["Si", 0.125, 0.375, 0.2034], ["Si", 0.375, 0.125, 0.2034], ["Si", 0.125, 0.875, 0.2034], ["Si", 0.375, 0.625, 0.2034], ["Si", 0.625, 0.375, 0.2034], ["Si", 0.875, 0.125, 0.2034], ["Si", 0.625, 0.875, 0.2034], ["Si", 0.875, 0.625, 0.2034], ["Si", 0.0, 0.25, 0.1627], ["Si", 0.25, 0.0, 0.1627], ["Si", 0.0, 0.75, 0.1627], ["Si", 0.25, 0.5, 0.1627], ["Si", 0.5, 0.25, 0.1627], ["Si", 0.75, 0.0, 0.1627], ["Si", 0.5, 0.75, 0.1627], ["Si", 0.75, 0.5, 0.1627], ["Si", 0.125, 0.125, 0.1221], ["Si", 0.375, 0.375, 0.1221], ["Si", 0.125, 0.625, 0.1221], ["Si", 0.375, 0.875, 0.1221], ["Si", 0.625, 0.125, 0.1221], ["Si", 0.875, 0.375, 0.1221], ["Si", 0.625, 0.625, 0.1221], ["Si", 0.875, 0.875, 0.1221], ["Si", 0.9912, 0.0042, 0.0801], ["Si", 0.2462, 0.2538, 0.0825], ["Si", 0.0038, 0.4987, 0.0808], ["Si", 0.2423, 0.754, 0.0823], ["Si", 0.4993, 0.0038, 0.0819], ["Si", 0.7453, 0.2562, 0.0786], ["Si", 0.4966, 0.5096, 0.082], ["Si", 0.7423, 0.7537, 0.0818], ["Si", 0.1283, 0.3741, 0.0379], ["Si", 0.3746, 0.1326, 0.0433], ["Si", 0.1166, 0.8739, 0.0413], ["Si", 0.3702, 0.6379, 0.0418], ["Si", 0.6179, 0.3906, 0.0395], ["Si", 0.8626, 0.1254, 0.036], ["Si", 0.6067, 0.8708, 0.0398], ["Si", 0.8792, 0.6348, 0.045], ["Si", 0.0329, 0.2122, 0.9995], ["Si", 0.2436, 0.0073, 0.0056], ["Si", 0.9711, 0.7688, 0.9968], ["Si", 0.3074, 0.4671, 0.0052], ["Si", 0.4531, 0.2963, 0.0039], ["Si", 0.7478, 0.9666, 0.9976], ["Si", 0.4341, 0.8002, 0.9954], ["Si", 0.7542, 0.5216, 0.0027], ["O", 0.9069, 0.4588, 0.7529], ["O", 0.6945, 0.1037, 0.6688], ["Ca", 0.1956, 0.3895, 0.7895], ["N", 0.3834, 0.3508, 0.4165], ["Al", 0.5166, 0.5688, 0.5596], ["Al", 0.7948, 0.7628, 0.853], ["Al", 0.1512, 0.3487, 0.4755], ["Al", 0.8111, 0.3684, 0.7162], ["O", 0.044, 0.2997, 0.5109], ["O", 0.1354, 0.5773, 0.8773], ["O", 0.7867, 0.0259, 0.5958], ["Ca", 0.5208, 0.7171, 0.8248], ["N", 0.3763, 0.9566, 0.7049], ["O", 0.0883, 0.0528, 0.9005], ["O", 0.5707, 0.6556, 0.6001], ["Al", 0.2368, 0.6771, 0.8547], ["N", 0.1468, 0.1121, 0.9822], ["Al", 0.4072, 0.1809, 0.8157], ["O", 0.0092, 0.0254, 0.4557], ["Ca", 0.4936, 0.1357, 0.6774], ["Ca", 0.2875, 0.81, 0.5305], ["Al", 0.8127, 0.9279, 0.801], ["O", 0.333, 0.594, 0.8199], ["O", 0.3774, 0.878, 0.4241], ["Al", 0.65, 0.151, 0.4785], ["O", 0.091, 0.7697, 0.5502], ["N", 0.6858, 0.951, 0.951], ["O", 0.9448, 0.8532, 0.7772], ["Al", 0.8407, 0.6337, 0.9284], ["O", 0.6455, 0.5522, 0.5279], ["O", 0.0809, 0.4763, 0.4489], ["O", 0.2932, 0.0889, 0.8401], ["N", 0.9186, 0.6618, 0.834], ["O", 0.3423, 0.7213, 0.8925], ["Ca", 0.2329, 0.9998, 0.6478], ["O", 0.4941, 0.7279, 0.9549], ["Ca", 0.6021, 0.1338, 0.9188], ["Al", 0.7025, 0.8751, 0.4738], ["Ca", 0.1176, 0.8145, 0.7464], ["N", 0.9862, 0.7186, 0.9494], ["N", 0.8311, 0.8691, 0.4343], ["O", 0.2065, 0.9831, 0.7732], ["O", 0.9968, 0.2603, 0.9516], ["Ca", 0.5168, 0.3763, 0.7561], ["Al", 0.0066, 0.808, 0.8285], ["Al", 0.7202, 0.9717, 0.6402], ["Al", 0.1395, 0.7022, 0.6692], ["N", 0.537, 0.0307, 0.5507], ["O", 0.7085, 0.2835, 0.7471], ["Al", 0.0695, 0.2555, 0.7173], ["N", 0.9926, 0.6718, 0.7013], ["Al", 0.9354, 0.3375, 0.7937], ["Ca", 0.6962, 0.4111, 0.8649], ["Al", 0.7035, 0.1944, 0.7942], ["O", 0.9083, 0.5277, 0.5221], ["Ca", 0.211, 0.015, 0.4474], ["N", 0.3118, 0.5095, 0.9564], ["Al", 0.4578, 0.0451, 0.5036], ["N", 0.8873, 0.9144, 0.851], ["N", 0.7278, 0.6401, 0.9721], ["O", 0.4136, 0.4454, 0.571], ["Al", 0.6155, 0.3843, 0.6573], ["Al", 0.5532, 0.6123, 0.4846], ["Al", 0.9891, 0.5313, 0.8595], ["O", 0.4906, 0.7151, 0.6728], ["Al", 0.3106, 0.617, 0.7642], ["O", 0.3468, 0.4757, 0.7446], ["N", 0.574, 0.998, 0.4612], ["O", 0.5713, 0.5024, 0.814], ["O", 0.4946, 0.2115, 0.4928], ["Al", 0.8603, 0.3513, 0.9359], ["O", 0.1169, 0.414, 0.7056], ["Ca", 0.5365, 0.958, 0.7666], ["Ca", 0.2403, 0.901, 0.9092], ["Al", 0.1314, 0.177, 0.9296], ["O", 0.6314, 0.3141, 0.6123], ["O", 0.4209, 0.7371, 0.7579], ["O", 0.6986, 0.246, 0.4414], ["O", 0.7088, 0.7925, 0.8064], ["N", 0.7315, 0.0422, 0.7752], ["Al", 0.0128, 0.4231, 0.5456], ["Ca", 0.7032, 0.6621, 0.6544], ["O", 0.3954, 0.1094, 0.6191], ["O", 0.1469, 0.6034, 0.6283], ["O", 0.7426, 0.2661, 0.9154], ["N", 0.4138, 0.6349, 0.52], ["Ca", 0.7958, 0.6849, 0.5521], ["O", 0.2058, 0.7549, 0.4583], ["Ca", 0.7625, 0.413, 0.4903], ["Al", 0.3955, 0.79, 0.7078], ["Al", 0.3095, 0.5013, 0.5331], ["O", 0.878, 0.3742, 0.4224], ["Ca", 0.8312, 0.0805, 0.7173], ["O", 0.1427, 0.6031, 0.7678], ["O", 0.5675, 0.1936, 0.8251], ["O", 0.2597, 0.6958, 0.7034], ["Al", 0.0573, 0.729, 0.599], ["O", 0.1512, 0.5114, 0.54], ["O", 0.442, 0.9028, 0.8211], ["Ca", 0.9635, 0.4921, 0.6411], ["O", 0.3074, 0.0008, 0.5038], ["O", 0.1852, 0.1469, 0.7014], ["Ca", 0.0608, 0.6483, 0.4944], ["N", 0.0852, 0.8442, 0.6453], ["O", 0.3656, 0.8517, 0.5996], ["O", 0.9592, 0.3614, 0.5906], ["N", 0.8981, 0.4875, 0.9054], ["N", 0.3321, 0.9067, 0.9779], ["Al", 0.9308, 0.7857, 0.66], ["O", 0.4031, 0.1511, 0.7621], ["O", 0.2321, 0.2884, 0.9144], ["Ca", 0.8363, 0.6627, 0.7691], ["N", 0.7212, 0.7215, 0.8978], ["O", 0.0281, 0.4089, 0.8288], ["O", 0.3645, 0.3354, 0.8205], ["Al", 0.4334, 0.468, 0.8393], ["Ca", 0.9087, 0.9414, 0.9188], ["Al", 0.4106, 0.6094, 0.9234], ["N", 0.6554, 0.7201, 0.4563], ["O", 0.8833, 0.8952, 0.9953], ["N", 0.1724, 0.8271, 0.8381], ["O", 0.8065, 0.2889, 0.8207], ["Al", 0.2849, 0.0663, 0.7357], ["O", 0.7502, 0.8829, 0.5238], ["Ca", 0.959, 0.1133, 0.5126], ["O", 0.8383, 0.4104, 0.9845], ["N", 0.4601, 0.4735, 0.8928], ["O", 0.5781, 0.9057, 0.6266], ["Al", 0.0437, 0.5388, 0.7303], ["Al", 0.2883, 0.9385, 0.8173], ["Al", 0.4839, 0.7696, 0.6239], ["N", 0.7407, 0.4674, 0.6792], ["O", 0.9195, 0.2622, 0.6929], ["O", 0.4626, 0.2698, 0.9548], ["Al", 0.4639, 0.9843, 0.5952], ["N", 0.7575, 0.1587, 0.5195], ["N", 0.5443, 0.4694, 0.4562], ["Ca", 0.1001, 0.5277, 0.9396], ["Ca", 0.0761, 0.0967, 0.8275], ["Al", 0.6537, 0.7743, 0.9441], ["O", 0.1903, 0.2263, 0.4423], ["Ca", 0.4878, 0.25, 0.5717], ["Al", 0.434, 0.3446, 0.4684], ["N", 0.8924, 0.6884, 0.6155], ["O", 0.4835, 0.3493, 0.6837], ["Ca", 0.3109, 0.4705, 0.6796], ["N", 0.0429, 0.2302, 0.7707], ["Ca", 0.8161, 0.2289, 0.6139], ["Al", 0.3639, 0.3722, 0.9247], ["O", 0.801, 0.8728, 0.6739], ["O", 0.3006, 0.3808, 0.4965], ["Al", 0.7071, 0.0225, 0.5489]]}, "structure_after_r2scan": {"lattice_angstrom": [[10.88, 0.0, 0.0], [0.0, 10.88, 0.0], [0.0, 0.0, 33.426]], "sites_fractional": [["Si", 0.9485, 0.9653, 0.415], ["Si", 0.2692, 0.2642, 0.3991], ["Si", 0.9988, 0.4604, 0.4056], ["Si", 0.2703, 0.7711, 0.412], ["Si", 0.5025, 0.9656, 0.4116], ["Si", 0.7735, 0.28, 0.3985], ["Si", 0.4935, 0.4662, 0.4049], ["Si", 0.746, 0.7483, 0.4114], ["Si", 0.1267, 0.3662, 0.3593], ["Si", 0.3868, 0.1102, 0.3683], ["Si", 0.1171, 0.8727, 0.3706], ["Si", 0.3768, 0.6227, 0.371], ["Si", 0.6314, 0.381, 0.3589], ["Si", 0.8743, 0.1152, 0.3677], ["Si", 0.6273, 0.8615, 0.365], ["Si", 0.8812, 0.6198, 0.3723], ["Si", 0.9945, 0.24, 0.3242], ["Si", 0.247, 0.9963, 0.3276], ["Si", 0.9986, 0.7473, 0.328], ["Si", 0.2525, 0.5052, 0.3258], ["Si", 0.4999, 0.2454, 0.3254], ["Si", 0.7461, 0.9974, 0.3259], ["Si", 0.4945, 0.7451, 0.326], ["Si", 0.7591, 0.5095, 0.3245], ["Si", 0.125, 0.125, 0.2848], ["Si", 0.375, 0.375, 0.2848], ["Si", 0.125, 0.625, 0.2848], ["Si", 0.375, 0.875, 0.2848], ["Si", 0.625, 0.125, 0.2848], ["Si", 0.875, 0.375, 0.2848], ["Si", 0.625, 0.625, 0.2848], ["Si", 0.875, 0.875, 0.2848], ["Si", 0.0, 0.0, 0.2441], ["Si", 0.25, 0.25, 0.2441], ["Si", 0.0, 0.5, 0.2441], ["Si", 0.25, 0.75, 0.2441], ["Si", 0.5, 0.0, 0.2441], ["Si", 0.75, 0.25, 0.2441], ["Si", 0.5, 0.5, 0.2441], ["Si", 0.75, 0.75, 0.2441], ["Si", 0.125, 0.375, 0.2034], ["Si", 0.375, 0.125, 0.2034], ["Si", 0.125, 0.875, 0.2034], ["Si", 0.375, 0.625, 0.2034], ["Si", 0.625, 0.375, 0.2034], ["Si", 0.875, 0.125, 0.2034], ["Si", 0.625, 0.875, 0.2034], ["Si", 0.875, 0.625, 0.2034], ["Si", 0.0, 0.25, 0.1627], ["Si", 0.25, 0.0, 0.1627], ["Si", 0.0, 0.75, 0.1627], ["Si", 0.25, 0.5, 0.1627], ["Si", 0.5, 0.25, 0.1627], ["Si", 0.75, 0.0, 0.1627], ["Si", 0.5, 0.75, 0.1627], ["Si", 0.75, 0.5, 0.1627], ["Si", 0.125, 0.125, 0.1221], ["Si", 0.375, 0.375, 0.1221], ["Si", 0.125, 0.625, 0.1221], ["Si", 0.375, 0.875, 0.1221], ["Si", 0.625, 0.125, 0.1221], ["Si", 0.875, 0.375, 0.1221], ["Si", 0.625, 0.625, 0.1221], ["Si", 0.875, 0.875, 0.1221], ["Si", 0.9931, 0.0026, 0.08], ["Si", 0.2479, 0.2519, 0.0822], ["Si", 0.0052, 0.4963, 0.0806], ["Si", 0.2445, 0.7528, 0.0822], ["Si", 0.5021, 0.0009, 0.0819], ["Si", 0.7488, 0.2548, 0.0783], ["Si", 0.4991, 0.5095, 0.0818], ["Si", 0.7454, 0.7505, 0.0813], ["Si", 0.1308, 0.3734, 0.0372], ["Si", 0.3792, 0.1313, 0.0435], ["Si", 0.1204, 0.8738, 0.0413], ["Si", 0.3737, 0.6379, 0.0416], ["Si", 0.6235, 0.3915, 0.0397], ["Si", 0.8689, 0.1247, 0.0352], ["Si", 0.612, 0.8686, 0.0395], ["Si", 0.8859, 0.6342, 0.044], ["Si", 0.0408, 0.21, 0.9983], ["Si", 0.2511, 0.0048, 0.0054], ["Si", 0.9832, 0.7672, 0.9959], ["Si", 0.3089, 0.4673, 0.0058], ["Si", 0.4552, 0.2995, 0.0062], ["Si", 0.7579, 0.9629, 0.9985], ["Si", 0.4416, 0.796, 0.9949], ["Si", 0.7609, 0.5188, 0.0012], ["O", 0.918, 0.4546, 0.7479], ["O", 0.7052, 0.1071, 0.6634], ["Ca", 0.2044, 0.3818, 0.7887], ["N", 0.3866, 0.3533, 0.4131], ["Al", 0.52, 0.5685, 0.5574], ["Al", 0.8077, 0.7665, 0.8508], ["Al", 0.1552, 0.3519, 0.4741], ["Al", 0.8242, 0.363, 0.7111], ["O", 0.0452, 0.2991, 0.5077], ["O", 0.1432, 0.5706, 0.8759], ["O", 0.8001, 0.0329, 0.5907], ["Ca", 0.5292, 0.7168, 0.8201], ["N", 0.3832, 0.9521, 0.7018], ["O", 0.0893, 0.0462, 0.9], ["O", 0.5796, 0.6536, 0.5974], ["Al", 0.2462, 0.672, 0.8545], ["N", 0.1539, 0.1088, 0.9815], ["Al", 0.4077, 0.178, 0.8107], ["O", 0.0121, 0.0246, 0.4543], ["Ca", 0.5028, 0.1328, 0.6765], ["Ca", 0.2938, 0.8094, 0.5301], ["Al", 0.8268, 0.9211, 0.7951], ["O", 0.3433, 0.5898, 0.8194], ["O", 0.3782, 0.8795, 0.421], ["Al", 0.6507, 0.1513, 0.4744], ["O", 0.0942, 0.7726, 0.5449], ["N", 0.6905, 0.951, 0.9526], ["O", 0.9547, 0.8365, 0.772], ["Al", 0.8579, 0.6372, 0.9275], ["O", 0.6478, 0.5507, 0.5249], ["O", 0.0837, 0.4762, 0.446], ["O", 0.2937, 0.089, 0.8341], ["N", 0.9261, 0.6587, 0.8323], ["O", 0.3429, 0.7159, 0.8942], ["Ca", 0.244, 0.9955, 0.645], ["O", 0.5042, 0.7249, 0.9542], ["Ca", 0.6093, 0.1375, 0.9314], ["Al", 0.7052, 0.877, 0.4712], ["Ca", 0.1285, 0.8057, 0.7405], ["N", 0.0096, 0.7159, 0.9485], ["N", 0.8325, 0.8709, 0.4304], ["O", 0.2137, 0.9695, 0.7699], ["O", 0.0068, 0.2597, 0.9502], ["Ca", 0.5253, 0.3627, 0.7564], ["Al", 0.0178, 0.8017, 0.8245], ["Al", 0.7352, 0.9748, 0.6352], ["Al", 0.1538, 0.6989, 0.6616], ["N", 0.5447, 0.0354, 0.5478], ["O", 0.7189, 0.2796, 0.7408], ["Al", 0.0804, 0.2509, 0.7137], ["N", 0.0082, 0.6647, 0.6943], ["Al", 0.9451, 0.3335, 0.7898], ["Ca", 0.711, 0.4005, 0.8626], ["Al", 0.7177, 0.1875, 0.7867], ["O", 0.9092, 0.5283, 0.5183], ["Ca", 0.2132, 0.0147, 0.4472], ["N", 0.3175, 0.5061, 0.9561], ["Al", 0.4618, 0.0467, 0.5017], ["N", 0.9029, 0.9162, 0.8448], ["N", 0.7381, 0.6351, 0.9692], ["O", 0.4148, 0.4468, 0.5681], ["Al", 0.6263, 0.3804, 0.6535], ["Al", 0.5568, 0.6127, 0.4823], ["Al", 0.9962, 0.5287, 0.858], ["O", 0.5143, 0.7202, 0.6715], ["Al", 0.3221, 0.6077, 0.7649], ["O", 0.3586, 0.4681, 0.7443], ["N", 0.5753, 0.9979, 0.458], ["O", 0.5818, 0.4978, 0.8129], ["O", 0.4965, 0.211, 0.4893], ["Al", 0.8687, 0.3487, 0.9347], ["O", 0.1288, 0.4093, 0.7009], ["Ca", 0.5441, 0.9722, 0.7665], ["Ca", 0.2017, 0.8602, 0.9181], ["Al", 0.1405, 0.1695, 0.9286], ["O", 0.6381, 0.3183, 0.6068], ["O", 0.4247, 0.7285, 0.7549], ["O", 0.6916, 0.2482, 0.4369], ["O", 0.7191, 0.7892, 0.8041], ["N", 0.7484, 0.0351, 0.7683], ["Al", 0.0149, 0.425, 0.5416], ["Ca", 0.7169, 0.6576, 0.6521], ["O", 0.4064, 0.1079, 0.6172], ["O", 0.1516, 0.6054, 0.6192], ["O", 0.7543, 0.2596, 0.9131], ["N", 0.4183, 0.6349, 0.517], ["Ca", 0.7958, 0.685, 0.5495], ["O", 0.2065, 0.7575, 0.4552], ["Ca", 0.7637, 0.4072, 0.4899], ["Al", 0.407, 0.7854, 0.7051], ["Al", 0.3129, 0.503, 0.5299], ["O", 0.8795, 0.3728, 0.4193], ["Ca", 0.8468, 0.0722, 0.7108], ["O", 0.1557, 0.5992, 0.7628], ["O", 0.5706, 0.1833, 0.8096], ["O", 0.277, 0.6883, 0.694], ["Al", 0.061, 0.7311, 0.5936], ["O", 0.1531, 0.5107, 0.5332], ["O", 0.4469, 0.8985, 0.8173], ["Ca", 0.9747, 0.4941, 0.637], ["O", 0.3127, 1.0, 0.5025], ["O", 0.1876, 0.1361, 0.6972], ["Ca", 0.0609, 0.6521, 0.4908], ["N", 0.0957, 0.8424, 0.6394], ["O", 0.3798, 0.8508, 0.5976], ["O", 0.9649, 0.3626, 0.5865], ["N", 0.9043, 0.486, 0.9038], ["N", 0.3357, 0.8996, 0.978], ["Al", 0.9436, 0.7855, 0.6559], ["O", 0.3955, 0.1561, 0.7567], ["O", 0.2409, 0.2828, 0.9134], ["Ca", 0.8445, 0.6517, 0.7692], ["N", 0.7517, 0.7454, 0.8995], ["O", 0.0316, 0.4094, 0.8254], ["O", 0.3764, 0.333, 0.8198], ["Al", 0.4449, 0.4646, 0.8393], ["Ca", 0.894, 0.9456, 0.9142], ["Al", 0.4177, 0.6057, 0.9239], ["N", 0.6582, 0.7213, 0.4537], ["O", 0.8898, 0.8878, 0.9916], ["N", 0.1806, 0.8187, 0.8366], ["O", 0.8138, 0.2832, 0.8153], ["Al", 0.286, 0.0581, 0.7325], ["O", 0.7547, 0.8855, 0.5206], ["Ca", 0.9622, 0.1133, 0.5119], ["O", 0.8409, 0.4053, 0.983], ["N", 0.4689, 0.4707, 0.8928], ["O", 0.595, 0.9056, 0.6216], ["Al", 0.056, 0.5345, 0.7256], ["Al", 0.2923, 0.9332, 0.8161], ["Al", 0.4996, 0.7706, 0.6223], ["N", 0.7588, 0.4589, 0.6722], ["O", 0.9325, 0.2566, 0.6882], ["O", 0.4668, 0.272, 0.957], ["Al", 0.4762, 0.9844, 0.5929], ["N", 0.7621, 0.1602, 0.5136], ["N", 0.5484, 0.4711, 0.4532], ["Ca", 0.1089, 0.5117, 0.9384], ["Ca", 0.0779, 0.0897, 0.8286], ["Al", 0.6647, 0.7744, 0.945], ["O", 0.194, 0.2276, 0.4407], ["Ca", 0.4876, 0.2508, 0.5706], ["Al", 0.4387, 0.3456, 0.4657], ["N", 0.8974, 0.6916, 0.6111], ["O", 0.4958, 0.347, 0.6804], ["Ca", 0.3258, 0.4673, 0.6797], ["N", 0.0542, 0.2278, 0.7674], ["Ca", 0.8244, 0.2347, 0.613], ["Al", 0.3707, 0.3697, 0.9248], ["O", 0.8191, 0.8804, 0.6694], ["O", 0.306, 0.3818, 0.4933], ["Al", 0.7144, 0.0275, 0.5453]]}, "definitions": "The barrier for holes is the channel's valence edge less the insulator's, and that for electrons is the insulator's conduction edge less the channel's. By our own rule, the glass's valence edge passes over one filled level for every 20 anions, which in oxides usually puts it 0.2 to 0.7 eV under the highest, and with nitrogen can put it further. Its conduction edge passes over up to as many empty levels that are spread over fewer than ten atoms.", "run_times": ["r²SCAN and HSE06 on the channel's crystal in our DFT code (8 atoms): 26 s on 16 vCPUs (Intel Xeon).", "melt, quench and vibrations of the glass with PET-MAD, 6 runs (128 atoms): 1,989 to 3,092 s each on 4 vCPUs (AMD EPYC, Intel Xeon).", "r²SCAN relaxation of the glass in our DFT code, 6 runs (128 atoms): 128 to 1,227 s each on 16 vCPUs (AMD EPYC, Intel Xeon).", "levels of the glass in our DFT code, once with HSE06 and twice with dielectric-dependent PBE0, 6 runs (128 atoms): 198 to 693 s each on 16 vCPUs (AMD EPYC, Intel Xeon).", "melt and quench of the insulator on the channel with PET-MAD, 10 runs (240 atoms): 596 to 2,521 s each on 16 vCPUs (AMD EPYC, Intel Xeon).", "r²SCAN relaxation of the stack in our DFT code, 10 runs (240 atoms): 106 to 427 s each on 16 vCPUs (AMD EPYC, Intel Xeon)."]}